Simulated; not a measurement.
{"formula": "Zn3Sb4O6F6", "space_group": "I-43m", "property": "electronic permittivity and Born charges", "method": {"name": "HSE06 perturbation theory, with the ions held, on the structure from r²SCAN", "program": "dft", "known_error": "In our tests of HSE06 on 19 crystals without moments, the electronic permittivity was typically 2% from the measured one, and at worst 35% too low."}, "notes": ["Those differ slightly, which adds to the error of any difference between the runs, and can by itself fail a check.", "The indices and the reflectance, at normal incidence, hold well below the gap and above the vibrations, and the polarisability is by Clausius and Mossotti's relation.", "Tensors have x along a and y in the plane of a and b, and a Born tensor is that of the atom at its site's listed position, with a row for each direction of the field.", "The values leave out spin–orbit coupling.", "The remaining notes are on the crystal's structure and ground state.", "The gap in r²SCAN is typically 20 to 30% too narrow, by our tests."], "caution": "Some of these results are doubtful; see the notes after them.", "values": {"electronic_permittivity": 3.31, "refractive_index": 1.82, "principal_refractive_indices": [1.818, 1.818, 1.818], "birefringence": 0.0, "reflectance_below_the_gap": 0.084, "electronic_polarisability_Å3_per_formula_unit": 28.3, "electronic_permittivity_tensor": [[3.31, 0, 0], [0, 3.31, 0], [0, 0, 3.31]], "born_charges_e": [{"site": "Zn", "mean": 2.5, "tensor": [[2.97, 0, 0], [0, 2.27, 0], [0, 0, 2.27]]}, {"site": "Sb", "mean": 3.23, "tensor": [[3.23, -0.13, -0.13], [-0.13, 3.23, -0.13], [-0.13, -0.13, 3.23]]}, {"site": "O", "mean": -1.94, "tensor": [[-1.73, 0, 0], [0, -2.05, -1.15], [0, -1.15, -2.05]]}, {"site": "F", "mean": -1.46, "tensor": [[-1.76, 0, 0], [0, -1.31, 0.14], [0, -0.14, -1.31]]}]}, "structure": {"cell": {"a": 8.167}, "sites": [["Zn", "6b", 0, 0.5, 0.5], ["Sb", "8c", 0.1608, 0.1608, 0.1608], ["O", "12e", 0.2498, 0, 0], ["F", "12d", 0.25, 0.5, 0]], "relaxed_in": "r²SCAN", "starting_structure": "a measured one from the Crystallography Open Database"}, "ground_state": {"method": "r²SCAN", "program": "dft", "energy_above_hull_meV_per_atom": 0, "magnetic_order": "none"}, "notes_on_the_results": {"notes": ["The field's k-mesh was a little too coarse. So HSE06's response is corrected by two thirds of the change that r²SCAN shows from that mesh to a converged one, since HSE06's electronic permittivity changed by about that share in our tests. Uncorrected, the mean electronic permittivity is 3.26.", "The structure's stability wasn't tested in HSE06. In r²SCAN a vibration at Γ is imaginary, at 40i cm⁻¹."]}, "run_times": {"this_property": ["HSE06 single point (19 atoms, 2×2×2 k-mesh): 9 s on 16 vCPUs (AMD EPYC).", "HSE06 DFPT permittivity and Born charges with their ground state (19 atoms, 2×2×2 k-mesh): 95 s on 16 vCPUs (AMD EPYC).", "r²SCAN DFPT permittivity and Born charges with their ground state (19 atoms, 2×2×2 k-mesh): 46 s on 4 vCPUs (AMD EPYC).", "r²SCAN DFPT permittivity and Born charges with their ground state (19 atoms, 32 k-points, further k-points of its own for the field's response): 16 s on 16 vCPUs (AMD EPYC).", "Together these used 35 vCPU-minutes."]}}